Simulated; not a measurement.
{"formula": "Dy2CdS4", "space_group": "Fd-3m", "property": "relaxed structure and formation energy", "method": {"name": "r²SCAN+rVV10", "program": "our DFT code", "known_error": "On compounds with a large volume per atom in our tests, it missed measured formation enthalpies by 0.06 eV per atom and volumes by 1.7% on average. Its competing phases and elements may have used any of our builds. Put on one zero, their energies agreed within 0.13 meV per atom in nine of ten, but about one magnetic run in fifty ended in another state."}, "notes": ["A learned potential took the relaxation's first steps, and DFT finished it. No distortion of lower symmetry was looked for, except any that an order of spins or orbitals brings, so the crystal may be unstable against one.", "The hull is built from a list of measured and predicted phases of these elements, in the same method. Most of those were relaxed by a learned potential and then loosely by DFT, which in a few left the potential's cell as it was.", "Our list of phases has no other structure of this formula, so none was compared.", "Dy is calculated as trivalent, with its 4f electrons held in the core, so their moment and levels are left out. Its PAW file is pslibrary's, regenerated with an added f projector that was set by agreement with VASP.", "Holding 4f in the core leaves false steps in formation energy from one lanthanide to the next. The energy above the hull mostly cancels these steps. A frozen 4f shell overstates the lanthanides' contraction. In our r²SCAN tests against measured cells, insulators' volumes were typically 2% too large with Pr or Nd and 1 to 2% too small with Dy to Tm, against 0.5% too large with Y, La or Lu.", "The gap in r²SCAN+rVV10 is typically 20 to 30% too narrow, by our tests."], "structure": {"origin_choice": 2, "cell": {"a": 11.189}, "sites": [["Dy", "16c", 0, 0, 0], ["Cd", "8b", 0.375, 0.375, 0.375], ["S", "32e", 0.2433, 0.2433, 0.2433]], "relaxed_in": "r²SCAN+rVV10", "before_relaxation": {"source": "a calculated one from the Materials Project", "space_group": "Fd-3m", "origin_choice": 2, "cell": {"a": 11.239}, "sites": [["Dy", "16c", 0, 0, 0], ["Cd", "8b", 0.375, 0.375, 0.375], ["S", "32e", 0.2429, 0.2429, 0.2429]]}}, "values": {"formation_energy_eV_per_atom": -1.953, "energy_above_hull_meV_per_atom": 16, "band_gap_eV": 1.47, "gap_is_direct": true, "least_direct_gap_eV": 1.47, "density_g_per_cm3": 5.36, "volume_Å3_per_atom": 25.02, "magnetic_order_without_4f_moments": "none", "dimensions_of_bonding": 3, "is_polar": false, "nearest_neighbours_Å": {"Cd–S": 2.55, "Dy–S": 2.72}, "neighbours": {"Dy": "6 S at 2.72 Å [DyS₆ octahedron, angles 87 to 93°]", "Cd": "4 S at 2.55 Å [CdS₄ tetrahedron]", "S": "1 Cd at 2.55 Å and 3 Dy at 2.72 Å"}, "shortest_distances_of_other_pairs_Å": {"Dy–Dy": 3.96}, "lowest_mixture_of_other_formulas": [{"formula": "Dy2S3", "space_group": "Pnma", "share_of_atoms": 0.714, "formation_energy_eV_per_atom": -2.443, "structure_is_from": "the Materials Project"}, {"formula": "CdS", "space_group": "P6_3mc", "share_of_atoms": 0.286, "formation_energy_eV_per_atom": -0.786, "structure_is_from": "the Materials Project"}], "energy_above_that_mixture_meV_per_atom": 16}, "measured": ["Measured: band gap 2.5 eV (spinel).", "Measured: band gap 2.5 eV (spinel, another study gives 1.20 eV).", "Measured: density 5.28 g/cm³ (spinel, calculated from lattice parameter).", "Measured: density 5.22 g/cm³ (spinel, directly measured).", "Measured: density 5.22 g/cm³ (spinel, experimental)."], "notes_on_the_results": {"notes": ["Through its 6 S, Dy shares edges with 6 Dy, and corners with 6 Cd. Through its 4 S, Cd shares corners with 12 Dy.", "The formation energy is relative to hcp Dy (taken without spin, though weak 5d moments would lower that metal by about 20 meV per atom in r²SCAN with 4f frozen), hcp Cd and orthorhombic S₈.", "The relaxed crystal is itself among the listed phases, one from the Materials Project, and the Materials Project or the COD lists a sample in its space group.", "No moments survive from a start with parallel spins.", "The band gap is direct, at Γ."]}, "run_times": {"relaxation_and_ground_state": ["The learned potential PET-OMat, first guess at the structure, which DFT may not use (14 atoms): 5 s on 4 vCPUs (AMD EPYC).", "Our DFT code, r²SCAN+rVV10 single point, 2 runs (14 atoms): 7 s (3×3×3 k-mesh, spin-polarised) and 11 s (5×5×5 k-mesh) on 4 vCPUs (AMD EPYC).", "Our DFT code, r²SCAN+rVV10 relaxation (14 atoms, 3×3×3 k-mesh, 4 steps): 7 s on 4 vCPUs (AMD EPYC).", "Our DFT code, r²SCAN+rVV10 single point with band energies, 2 runs (14 atoms, 3×3×3 k-mesh): 5 s (bands at 2 k-points) and 10 s (bands at 20 k-points) on 4 vCPUs (AMD EPYC).", "Together these used 3.0 vCPU-minutes."]}}